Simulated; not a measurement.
{"formula": "CaNi2Si", "space_group": "P6_3/mmc", "property": "surface energy and work function", "of": {"face": "(1 0 -1 0)", "terminations": ["half a plane of CaNi2, with CaNi2 at 1.14 Å beneath it as cut", "half a plane of CaNi2, with 2 Si at 1.14 Å beneath it as cut"]}, "method": {"name": "r²SCAN on a slab", "program": "dft", "known_error": "In our r²SCAN tests, work functions were 0.2 eV too low on average and up to 0.7 (37 faces of 16 crystals), and five elements' mean surface energies within 21% of measurement; compounds' are untested."}, "notes": ["The slab has no spin, so any moment that Ni would take up at the face is left out.", "The surface stress is rough: in our test on one face of a metal, it went from 0.8 to 1.9 N/m with the mesh and the thickness.", "The cut leaves half of one plane on each side, and a face that ends in a whole plane can have very different values.", "The cut breaks 15.4 Ca–Ni (3.09 Å), 12.8 Ca–Si (3.36 Å), 12.8 Ni–Si (2.32 Å) and 7.7 Ni–Ni (2.41 Å) bonds per nm², for the two new faces together.", "The slab's two sides differ, so its energy and stress are their means, and any pair of numbers is in the order of the terminations.", "The slab is bare and stoichiometric. A learned potential (PET-OMat) chose its cut and starting positions, from which r²SCAN relaxed it, with its middle held. A reconstruction may have been missed, and no other thickness was tried."], "structure": {"cell": {"a": 3.958, "c": 9.859}, "sites": [["Ca", "2c", "1/3", "2/3", 0.25], ["Ni", "4f", "1/3", "2/3", 0.5385], ["Si", "2a", 0, 0, 0]], "relaxed_in": "r²SCAN", "starting_structure": "a measured one from the Crystallography Open Database", "slab": {"atoms": 48, "thickness_A": 10.3, "surface_cell": {"a": 7.92, "b": 9.86, "gamma": 90.0}}}, "values": {"mean_surface_energy_J_per_m2": 1.77, "work_function_eV": [3.52, 3.59], "mean_tensile_surface_stress_averaged_over_directions_N_per_m": 0.8, "outer_atoms_move_out_from_slab_middle_A": [{"Ca": -0.09, "Ni": -0.18}, {"Ca": -0.15, "Ni": -0.16}]}, "ground_state": {"method": "r²SCAN", "program": "dft", "energy_above_hull_meV_per_atom": 0, "magnetic_order": "none"}, "notes_on_the_results": {"notes": ["Another cut of this face gives 1.78 J/m², as the mean of its two sides.", "Another cut of this face gives 1.78 J/m²."]}, "run_times": {"this_property": ["The learned potential PET-OMat, first guess at the structure, which DFT may not use (8 atoms): 10 s on 4 vCPUs (AMD EPYC).", "The learned potential PET-OMat, screening and relaxations of candidate slabs, 3 runs (at most 112 atoms): from 38 s (1 face) to 3.4 min (14 faces) on 16 vCPUs, summing to 4.8 min.", "r²SCAN relaxation in a fixed cell, 7 runs (cell with vacuum): from 19 s (16 atoms, 100 k-points, 4 steps) to 2.6 min (32 atoms, 40 k-points, 4 steps) on 16 vCPUs (AMD EPYC), summing to 10 min.", "r²SCAN single point, 10 runs: from 18 s (16 atoms, 196 k-points, cell with vacuum) to 2.4 min (32 atoms, 84 k-points, cell with vacuum) on 16 vCPUs (AMD EPYC), summing to 12 min.", "r²SCAN single point, 3 runs (8 atoms): from 18 s (1,372 k-points) to 2.1 min (1,764 k-points) on 4 vCPUs (AMD EPYC), summing to 3.7 min.", "Together these used 7.4 vCPU-hours.", "These runs were for 7 cuts of its faces together."]}}